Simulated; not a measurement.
{"formula": "KCrSnS4", "space_group": "Pm", "property": "Bader charges", "method": {"name": "r²SCAN, with Bader's analysis of the density", "program": "our DFT code", "known_error": "In our tests on over 100 crystals, our DFT code's and VASP's mean charges of an element differed by 0.01 e in the median, and by about 0.3 e at most, in perchlorates, where our DFT code's match a calculation with all the electrons."}, "notes": ["Sites are numbered by element in the order of the structure's list, and are given only where an element's atoms differ by 0.05 e or more.", "A Bader charge is not an oxidation state: in a salt it's usually smaller, and in an alloy it also counts how the atoms share the space.", "Our own script averages the atoms' charges, and gives any maximum of the density on a bond between two like atoms of a non-metal or metalloid to those atoms.", "The values leave out spin–orbit coupling.", "The remaining notes are on the crystal's structure and ground state.", "r²SCAN can choose the wrong magnetic order, or give one to a crystal that really has none."], "caution": "The crystal's structure or ground state is in some doubt; see the notes after the results.", "values": {"mean_charges_e": {"K": 0.84, "Cr": 1.43, "Sn": 1.71, "S": -1.0}, "charges_of_unlike_sites_e": {"S1": -0.97, "S2": -0.97, "S3": -1.02, "S4": -1.02}, "mean_basin_volumes_Å3": {"K": 21.8, "Cr": 9.9, "Sn": 14.3, "S": 28.9}}, "structure": {"cell": {"a": 6.221, "b": 3.659, "c": 7.88, "beta": 105.92}, "sites": [["K", "1a", 0, 0, 0], ["Cr", "1a", 0.14, 0, 0.5072], ["Sn", "1b", 0.64, 0.5, 0.5019], ["S", "1a", 0.5266, 0, 0.6893], ["S", "1a", 0.7568, 0, 0.3177], ["S", "1b", 0.0482, 0.5, 0.682], ["S", "1b", 0.2303, 0.5, 0.3305]], "relaxed_in": "r²SCAN", "starting_structure": "a calculated one from the Materials Project"}, "ground_state": {"method": "r²SCAN", "program": "our DFT code", "energy_above_hull_meV_per_atom": 17, "magnetic_order": "antiferromagnetic"}, "notes_on_the_results": {"notes": ["The basins leave out 6% of the cell, where the density is under 0.001 electrons per bohr³.", "The remaining notes are on the crystal's structure and ground state.", "The crystal lies 17 meV per atom above another structure of this formula, one from our own calculations in space group P2_1/m.", "Without a U, the gap in r²SCAN of a compound with moments on an open d shell can be several times too narrow."]}, "run_times": {"this_property": ["Our DFT code, r²SCAN single point with Bader charges (28 atoms, 60 k-points, spin-polarised): 28 s on 16 vCPUs (AMD EPYC)."]}}